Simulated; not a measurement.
{"formula": "Ba4Sr5Zn2", "space_group": "P2/m", "property": "magnetic moments under pressure", "method": {"name": "r²SCAN, from cells of slightly less and more volume with the shape and atoms relaxed, at 0 K", "program": "dft", "known_error": "In our tests of r²SCAN on three strongly magnetic metals, the net moment's fall with pressure was within 12% of the measured one in two of them, but three times too small in YFe₂, and in 29 crystals whose d ln m/d ln V was 1 or more, another meta-GGA found no magnetic order in half, and typically differed by a factor of two in the rest."}, "notes": ["The remaining notes are on the crystal's structure and ground state.", "r²SCAN can give a metal moments that are too large, or that the real one lacks, and can choose the wrong order."], "caution": "Some of these results are doubtful; see the notes after them.", "values": {"log_moment_slope_with_log_volume": 0.21, "hydrostatic_bulk_modulus_GPa": 11.5}, "structure": {"cell": {"a": 10.316, "b": 4.306, "c": 13.088, "beta": 99.74}, "sites": [["Ba", "2m", 0.3237, 0, 0.1854], ["Ba", "2m", 0.3305, 0, 0.5739], ["Sr", "1b", 0, 0.5, 0], ["Sr", "2n", 0.0425, 0.5, 0.3387], ["Sr", "2n", 0.3317, 0.5, 0.8784], ["Zn", "2n", 0.405, 0.5, 0.3906]], "relaxed_in": "r²SCAN", "starting_structure": "a calculated one from the Alexandria database"}, "ground_state": {"method": "r²SCAN", "program": "dft", "energy_above_hull_meV_per_atom": 59, "magnetic_order": "ferromagnetic", "kind_of_order_is_decided_in_this_method": false}, "notes_on_the_results": {"notes": ["With 2% less and more volume (steps of 0.02 in ln V), and the shape and atoms relaxed, in the same magnetic order, the pressure changes by +0.24 and −0.22 GPa, which is a bulk modulus of 11.5 GPa. Each 1% of volume changes a by 0.38%, b by 0.37% and c by 0.27%, and the angles too.", "The integral of the spin density's size, which is 0.41 μB per atom, changes by −0.40% when squeezed and by +0.42% when stretched, so d ln m/d ln V is 0.21. The net moment changes by +0.008 and −0.010 μB per formula unit.", "Its elastic constants didn't settle whether the structure is mechanically stable, and these results are for it with its symmetry kept.", "The remaining notes are on the crystal's structure and ground state.", "The magnetic order is undecided, since a rougher run with opposed spins, which are slight within the atomic spheres, ended near or below parallel spins and wasn't followed up.", "A distortion to a lower symmetry shifts atoms by up to 0.07 Å, which is averaged out in the structure that is given."]}, "run_times": {"this_property": ["r²SCAN relaxation in a fixed cell, 9 runs (11 atoms, 160 k-points, spin-polarised): from 4.4 min (1 step) to 15 min (5 steps) on 16 vCPUs (Intel Xeon), summing to 87 min."]}}